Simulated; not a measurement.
{"formula": "AgPbI3", "space_group": "Cmc2_1", "property": "Bader charges", "method": {"name": "r²SCAN+rVV10, with Bader's analysis of the density", "program": "our DFT code", "known_error": "In our tests on over 100 crystals, our DFT code's and VASP's mean charges of an element differed by 0.01 e in the median, and by about 0.3 e at most, in perchlorates, where our DFT code's match a calculation with all the electrons."}, "notes": ["Sites are numbered by element in the order of the structure's list, and are given only where an element's atoms differ by 0.05 e or more.", "A Bader charge is not an oxidation state: in a salt it's usually smaller, and in an alloy it also counts how the atoms share the space.", "Our own script averages the atoms' charges, and gives any maximum of the density on a bond between two like atoms of a non-metal or metalloid to those atoms.", "The values leave out spin–orbit coupling.", "The remaining notes are on the crystal's structure and ground state.", "r²SCAN+rVV10 puts Cu's and Ag's filled d levels too high, so such a compound's gap is typically 1 to 2 eV too narrow, and can close.", "With spin–orbit coupling a gap in r²SCAN+rVV10 is usually too narrow, so it needn't be nearer the real one than the gap without."], "values": {"mean_charges_e": {"Ag": 0.33, "Pb": 1.0, "I": -0.44}, "charges_of_unlike_sites_e": {"I1": -0.44, "I2": -0.5, "I3": -0.39}, "mean_basin_volumes_Å3": {"Ag": 25.2, "Pb": 26.7, "I": 48.0}}, "structure": {"cell": {"a": 4.624, "b": 22.988, "c": 7.404}, "sites": [["Ag", "4a", 0, 0.1122, 0], ["Pb", "4a", 0, 0.3431, 0.1013], ["I", "4a", 0, 0.0961, 0.3788], ["I", "4a", 0, 0.2256, 0.8394], ["I", "4a", 0, 0.4465, 0.3714]], "relaxed_in": "r²SCAN+rVV10", "starting_structure": "a calculated one from the Alexandria database"}, "ground_state": {"method": "r²SCAN+rVV10", "program": "our DFT code", "energy_above_hull_meV_per_atom": 30, "magnetic_order": "none"}, "run_times": {"this_property": ["Our DFT code, r²SCAN+rVV10 single point with Bader charges (10 atoms, 135 k-points): 84 s on 4 vCPUs (Intel Xeon)."]}}